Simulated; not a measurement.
{"material": "amorphous SiO₂/largely crystalline HfO₂ with an oxide layer of 50% B and 50% La", "family": "dipole layers between amorphous silica and largely crystalline hafnia", "design": {"dopant": "B", "codopant": "La", "share": 50}, "added_cations_1e14_per_cm2": {"B": 3.63, "La": 3.63}, "method": "Learned potentials made this structure. NEP89 quenched the two films, and PET-MAD relaxed them, and then, with every mass set to 25 u, melted the middle of the stack at 5000 K, held it at 3200 K for 4.5 ps, cooled it to 1400 K in 9 ps and then to 100 K, and relaxed it. r²SCAN at 500 eV (PAW, Γ point, dipole correction) then relaxed it for up to 12 steps, towards 0.12 eV/Å. Atoms tagged 0 stayed where the potentials put them, and those tagged 2 moved as one body. The undoped stacks' and crystalline oxides' values were calculated beforehand in the DFT code, with the same PAW files. A threshold shift is the vacuum step of a blank, which is the same stack with a layer of HfO₂, less this stack's.", "check_against_measurements": "This method missed its check: for six elements, differences between mean shifts were 0.32 V off, where 0.25 was allowed and predicting no change gives 0.44. That supports a large change's direction, and not its size. The other quantities are unchecked.", "limits": "There is no silicon channel, gate metal or fixed charge, and the layer was put at the interface by hand. The potentials have no explicit long-range electrostatics. PET-MAD's energies favour large dipoles more than r²SCAN's do, so it probably exaggerates differences between layers. The slab's free faces can set its gap. The melt's height is fixed by an assumed volume for each oxide, which the added thickness mostly repeats.", "note": "This is one small glass. Its step scatters from glass to glass by 0.6 to 1.2 V, depending on the layer, so only the mean of many is a prediction. A state's shares are as the DFT code divides it among the atoms, and another division would give other shares.", "zero_of_the_shifts": "The blank only adds HfO₂ to HfO₂, which should shift nothing, yet its vacuum step lies 0.26 ± 0.05 V from that of the stack with no layer, for an unknown cause. So the zero of these shifts is unsure by about that much, and those from the blank were mostly more negative than the measured ones.", "threshold_shift_of_all_cells_V": {"mean": -0.439, "standard_error": 0.071, "cells": 127, "mean_from_the_stack_with_no_layer": -0.179}, "r2SCAN": {"vacuum_step_hafnia_less_silica_eV": -1.248, "slab_gap_eV": 4.097, "highest_filled_state_shares": {"O": 0.95, "Si": 0.0, "Hf": 0.05, "B": 0.0, "La": 0.01}, "lowest_empty_state_shares": {"O": 0.35, "Si": 0.0, "Hf": 0.22, "B": 0.01, "La": 0.42}, "threshold_shift_V": -0.447, "largest_force_left_eV_per_angstrom": 0.076, "dopants": {"B": {"effective_coordination_number": 2.96, "oxygen_bond_angstrom": 1.377, "share_of_its_oxygens_on_Si": 0.25, "share_of_its_oxygens_on_Hf": 0.42}, "La": {"effective_coordination_number": 4.65, "oxygen_bond_angstrom": 2.398, "share_of_its_oxygens_on_Si": 0.5, "share_of_its_oxygens_on_Hf": 0.25}}, "Si_O_Si_bridges": 43, "oxygens_on_one_Si": 10, "O_O_bonds": 0}, "structure_from_the_learned_potentials": {"cell_angstrom": [10.5, 10.5, 29.0], "elements": "O O O O O Si Si O O O O O O O Si O O Si O O O Si Si Si Si O O Si O O O Si O Si O O O O O O O Si O O O Si O Si O O Si Si O O Si O Si O O Si Si O O O Si O Si O O Si O Si O O O O Hf Hf O Hf Hf O O O O O O O O Hf O O Hf Hf O Hf O Hf Hf O O O Hf O Hf Hf O Hf O Hf O O O O Hf O Hf Hf O Hf O Hf O Hf O O O O O O O O O O O O O O O Hf Hf Hf O O B La La B O O O O La O O O O O B O B La O O", "tags": "00010000110000011110000101110100111110010010011010111110110100111001111021121221221111122221212221111121122211212212122211121112221211222121211211111111111111111111", "positions_angstrom": [[8.595, 2.858, 5.151], [7.49, 2.323, 7.461], [4.572, 2.184, 7.746], [5.285, 5.679, 11.345], [8.938, 7.068, 8.402], [7.246, 3.088, 6.052], [4.482, 1.883, 6.156], [7.182, 4.684, 6.335], [6.975, 3.854, 12.108], [3.28, 1.129, 9.554], [0.291, 10.341, 7.816], [3.583, 8.041, 5.699], [9.866, 8.601, 6.109], [5.073, 6.066, 6.263], [10.054, 2.414, 5.753], [0.222, 5.114, 12.366], [2.689, 5.865, 11.854], [4.86, 1.501, 9.174], [5.587, 1.827, 12.817], [5.875, 2.416, 5.472], [7.478, 7.368, 6.301], [3.532, 6.531, 6.303], [8.811, 2.454, 8.383], [6.811, 5.477, 11.838], [6.568, 6.095, 6.838], [3.091, 1.015, 12.235], [3.09, 9.288, 10.595], [3.983, 2.183, 12.897], [2.935, 6.519, 7.824], [3.543, 4.737, 9.67], [10.207, 0.818, 5.415], [3.209, 9.513, 6.287], [3.82, 3.532, 12.019], [3.31, 8.899, 14.774], [1.259, 4.168, 14.661], [1.753, 8.418, 15.108], [9.039, 1.194, 9.334], [2.65, 5.409, 5.489], [6.499, 6.269, 8.459], [5.891, 2.241, 10.199], [4.184, 0.282, 5.911], [2.167, 3.931, 6.03], [1.092, 5.549, 9.754], [8.343, 9.506, 7.928], [10.048, 2.59, 7.363], [8.03, 5.776, 9.085], [3.668, 2.396, 14.435], [9.527, 10.202, 8.825], [8.541, 4.152, 8.928], [0.786, 3.398, 5.327], [3.869, 4.938, 11.236], [2.645, 9.987, 12.01], [9.869, 9.37, 10.138], [5.238, 10.38, 9.102], [0.081, 5.04, 14.007], [2.064, 4.099, 7.665], [3.62, 10.03, 9.261], [7.026, 6.187, 13.249], [1.741, 9.798, 5.691], [1.157, 5.963, 11.344], [8.673, 8.107, 7.133], [3.147, 9.31, 7.889], [3.305, 9.11, 13.164], [9.273, 8.76, 12.682], [10.398, 8.824, 11.558], [3.262, 2.797, 5.626], [2.335, 5.307, 8.736], [7.857, 5.985, 10.689], [8.006, 1.495, 11.952], [6.668, 2.286, 11.662], [0.997, 9.972, 12.077], [0.245, 10.005, 6.225], [3.97, 2.771, 23.782], [5.093, 2.712, 20.146], [5.52, 2.768, 16.383], [1.529, 2.771, 23.843], [9.09, 4.443, 19.603], [2.678, 4.52, 23.417], [9.178, 8.02, 21.828], [8.954, 1.064, 19.622], [0.09, 6.269, 22.318], [9.219, 9.775, 23.779], [4.999, 6.332, 20.252], [2.542, 4.613, 18.123], [5.161, 8.148, 18.143], [7.835, 2.884, 19.894], [10.447, 1.017, 18.253], [9.218, 2.774, 23.781], [6.777, 2.772, 23.836], [2.677, 1.02, 23.416], [6.458, 1.022, 22.018], [7.779, 1.269, 15.147], [7.924, 4.522, 23.41], [3.816, 4.612, 19.746], [1.528, 9.768, 23.841], [0.091, 2.772, 22.312], [9.181, 1.028, 21.825], [1.229, 2.792, 18.375], [3.691, 1.008, 19.761], [6.694, 9.874, 16.304], [2.46, 8.111, 18.184], [10.346, 2.781, 20.096], [2.677, 8.019, 23.418], [3.601, 10.295, 15.549], [1.264, 6.26, 18.39], [5.34, 6.272, 22.308], [6.454, 4.522, 22.019], [7.925, 8.021, 23.41], [4.355, 7.742, 15.112], [1.204, 9.749, 18.586], [3.93, 1.022, 21.831], [0.528, 1.912, 14.512], [6.778, 6.273, 23.834], [3.971, 9.774, 23.788], [9.128, 7.954, 19.665], [3.929, 8.026, 21.832], [3.846, 8.026, 19.747], [7.927, 1.022, 23.408], [1.206, 1.021, 22.027], [0.093, 9.77, 22.312], [0.012, 4.496, 18.162], [6.282, 2.823, 18.423], [4.938, 1.051, 18.103], [5.34, 2.772, 22.31], [10.28, 6.223, 20.151], [2.521, 9.811, 20.075], [2.464, 0.889, 18.025], [1.204, 4.523, 22.031], [1.53, 6.27, 23.849], [3.973, 6.272, 23.785], [10.308, 9.728, 20.151], [6.778, 9.773, 23.836], [2.57, 2.752, 19.857], [5.097, 9.848, 20.137], [9.175, 4.528, 21.826], [3.926, 4.526, 21.828], [9.219, 6.271, 23.79], [5.202, 4.573, 18.311], [1.206, 8.016, 22.03], [6.243, 9.89, 18.25], [5.339, 9.773, 22.313], [3.756, 1.597, 16.287], [8.742, 9.631, 15.191], [6.456, 8.023, 22.02], [7.583, 5.601, 17.602], [9.516, 0.615, 13.475], [7.121, 3.431, 14.87], [1.318, 7.145, 15.368], [8.074, 6.29, 18.737], [7.846, 9.458, 19.407], [7.809, 4.22, 17.706], [7.044, 6.141, 16.48], [4.477, 6.355, 16.791], [2.537, 6.322, 19.943], [9.091, 4.691, 14.475], [10.421, 8.047, 18.156], [7.504, 1.127, 18.22], [1.795, 6.377, 16.358], [7.716, 10.454, 15.608], [0.29, 6.633, 14.534], [1.227, 2.863, 15.123], [8.337, 7.379, 14.604], [0.723, 7.488, 11.364], [1.895, 2.618, 16.344]]}, "structure_after_r2SCAN": {"cell_angstrom": [10.5, 10.5, 29.0], "elements": "O O O O O Si Si O O O O O O O Si O O Si O O O Si Si Si Si O O Si O O O Si O Si O O O O O O O Si O O O Si O Si O O Si Si O O Si O Si O O Si Si O O O Si O Si O O Si O Si O O O O Hf Hf O Hf Hf O O O O O O O O Hf O O Hf Hf O Hf O Hf Hf O O O Hf O Hf Hf O Hf O Hf O O O O Hf O Hf Hf O Hf O Hf O Hf O O O O O O O O O O O O O O O Hf Hf Hf O O B La La B O O O O La O O O O O B O B La O O", "tags": "00010000110000011110000101110100111110010010011010111110110100111001111021121221221111122221212221111121122211212212122211121112221211222121211211111111111111111111", "positions_angstrom": [[8.595, 2.858, 5.151], [7.49, 2.323, 7.461], [4.572, 2.184, 7.746], [5.263, 5.741, 11.314], [8.938, 7.068, 8.402], [7.246, 3.088, 6.052], [4.482, 1.883, 6.156], [7.182, 4.684, 6.335], [6.876, 3.851, 12.129], [3.215, 1.161, 9.502], [0.291, 10.341, 7.816], [3.583, 8.041, 5.699], [9.866, 8.601, 6.109], [5.073, 6.066, 6.263], [10.054, 2.414, 5.753], [0.2, 5.144, 12.318], [2.671, 5.947, 11.823], [4.81, 1.52, 9.183], [5.461, 1.766, 12.73], [5.875, 2.416, 5.472], [7.478, 7.368, 6.301], [3.532, 6.531, 6.303], [8.811, 2.454, 8.383], [6.768, 5.472, 11.828], [6.568, 6.095, 6.838], [2.91, 1.163, 12.163], [2.989, 9.359, 10.596], [3.898, 2.235, 12.86], [2.935, 6.519, 7.824], [3.53, 4.738, 9.672], [10.207, 0.818, 5.415], [3.209, 9.513, 6.287], [3.802, 3.628, 12.051], [3.264, 9.05, 14.755], [1.261, 4.292, 14.613], [1.698, 8.572, 15.038], [9.047, 1.194, 9.328], [2.65, 5.409, 5.489], [6.499, 6.269, 8.459], [5.82, 2.31, 10.177], [4.184, 0.282, 5.911], [2.167, 3.931, 6.03], [1.083, 5.579, 9.734], [8.343, 9.506, 7.928], [10.048, 2.59, 7.363], [8.027, 5.772, 9.086], [3.593, 2.451, 14.4], [9.527, 10.202, 8.825], [8.543, 4.152, 8.926], [0.786, 3.398, 5.327], [3.847, 5.002, 11.23], [2.558, 10.101, 11.993], [9.858, 9.364, 10.125], [5.189, 10.401, 9.165], [0.084, 5.159, 13.959], [2.064, 4.099, 7.665], [3.567, 10.059, 9.263], [6.966, 6.156, 13.259], [1.741, 9.798, 5.691], [1.137, 6.008, 11.313], [8.673, 8.107, 7.133], [3.147, 9.31, 7.889], [3.303, 9.309, 13.156], [9.193, 8.807, 12.65], [10.354, 8.853, 11.563], [3.262, 2.797, 5.626], [2.335, 5.307, 8.736], [7.843, 5.959, 10.697], [7.926, 1.504, 11.881], [6.578, 2.286, 11.653], [0.916, 10.016, 12.1], [0.245, 10.005, 6.225], [3.904, 2.95, 23.742], [5.036, 2.882, 20.115], [5.442, 2.97, 16.351], [1.462, 2.949, 23.802], [9.043, 4.612, 19.56], [2.611, 4.698, 23.377], [9.111, 8.198, 21.788], [8.91, 1.233, 19.578], [0.023, 6.448, 22.278], [9.152, 9.953, 23.738], [4.948, 6.515, 20.213], [2.502, 4.785, 18.078], [5.106, 8.316, 18.102], [7.78, 3.065, 19.866], [10.389, 1.194, 18.217], [9.151, 2.953, 23.741], [6.71, 2.95, 23.795], [2.61, 1.198, 23.376], [6.391, 1.201, 21.977], [7.711, 1.456, 15.068], [7.857, 4.7, 23.369], [3.763, 4.785, 19.708], [1.462, 9.947, 23.801], [0.025, 2.95, 22.272], [9.114, 1.206, 21.784], [1.177, 2.968, 18.333], [3.629, 1.183, 19.73], [6.527, 10.156, 16.258], [2.406, 8.289, 18.152], [10.292, 2.96, 20.052], [2.61, 8.197, 23.378], [3.535, 10.409, 15.588], [1.206, 6.435, 18.352], [5.273, 6.451, 22.268], [6.387, 4.701, 21.978], [7.858, 8.199, 23.37], [4.284, 7.866, 15.067], [1.158, 9.921, 18.554], [3.863, 1.201, 21.79], [0.438, 2.062, 14.476], [6.711, 6.451, 23.794], [3.904, 9.953, 23.748], [9.068, 8.121, 19.616], [3.862, 8.204, 21.791], [3.792, 8.201, 19.704], [7.86, 1.201, 23.368], [1.139, 1.199, 21.986], [0.026, 9.948, 22.271], [-0.037, 4.664, 18.119], [6.226, 2.989, 18.402], [4.884, 1.238, 18.077], [5.273, 2.95, 22.269], [10.225, 6.394, 20.105], [2.456, 9.987, 20.05], [2.409, 1.056, 18.002], [1.137, 4.701, 21.991], [1.464, 6.448, 23.809], [3.906, 6.451, 23.745], [10.237, 9.899, 20.108], [6.712, 9.951, 23.796], [2.512, 2.928, 19.816], [5.041, 10.03, 20.093], [9.108, 4.706, 21.786], [3.86, 4.704, 21.788], [9.152, 6.45, 23.75], [5.183, 4.757, 18.307], [1.139, 8.194, 21.989], [6.17, 10.062, 18.213], [5.272, 9.951, 22.272], [3.705, 1.731, 16.267], [8.525, 9.756, 15.095], [6.389, 8.201, 21.979], [7.545, 5.743, 17.539], [9.439, 0.722, 13.434], [7.1, 3.672, 14.905], [1.281, 7.294, 15.295], [8.033, 6.451, 18.654], [7.78, 9.596, 19.33], [7.764, 4.364, 17.648], [7.009, 6.256, 16.399], [4.432, 6.491, 16.751], [2.489, 6.496, 19.889], [9.102, 4.851, 14.472], [10.366, 8.216, 18.114], [7.447, 1.292, 18.207], [1.709, 6.551, 16.323], [7.559, 10.652, 15.526], [0.303, 6.764, 14.419], [1.178, 2.989, 15.08], [8.308, 7.484, 14.488], [0.681, 7.524, 11.372], [1.836, 2.742, 16.303]]}, "run_times": ["melt and quench of 2 cells with the learned potential PET-MAD, 64 runs (164 atoms): 2,577 to 6,967 s each on 4 vCPUs (AMD EPYC, Intel Xeon).", "r²SCAN relaxation, 128 runs (164 atoms): 108 to 1,309 s each on 16 vCPUs (AMD EPYC, Intel Xeon).", "HSE06 single point, 4 runs (164 atoms): 462 to 639 s each on 16 vCPUs (AMD EPYC)."]}